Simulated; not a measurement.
{"formula": "LaFeAl3", "space_group": "Pm-3m", "property": "electric field gradients and quadrupole couplings", "method": {"name": "r²SCAN", "program": "dft", "known_error": "In our tests on 74 crystals, none a known magnet or with a U, 83 quadrupole couplings lay typically 10% from the measured ones, but small ones can be far off, and in four salts with nearly degenerate d orbitals Fe's Mössbauer splittings were mostly 1.6 to 3 times too large."}, "notes": ["The gradients are for atoms at rest. Vzz is the tensor's principal value of largest size. A coupling is the size of eQVzz/h, for the isotope's tabulated quadrupole moment Q (Stone, IAEA, INDC(NDS)-0833, 2021).", "The gradients are those of the magnetic state, whose order, uneven filling of the orbitals or slight distortion can give a site a gradient or an asymmetry that the structure's symmetry forbids. Where it makes a site's atoms differ, the largest is given. An NQR line leaves out the hyperfine field of that order, which would split it.", "The remaining notes are on the crystal's structure and ground state.", "r²SCAN puts the magnetic metals Cr, Fe and Co too low in energy beside many of their compounds, so one that has been made can seem unstable, most of all where that element is among its competing phases.", "r²SCAN can give a metal moments that are too large, or that the real one lacks, and can choose the wrong order."], "caution": "Some of these results are doubtful; see the notes after them.", "structure": {"cell": {"a": 4.584}, "sites": [["La", "1a", 0, 0, 0], ["Fe", "1b", 0.5, 0.5, 0.5], ["Al", "3c", 0, 0.5, 0.5]], "relaxed_in": "r²SCAN", "starting_structure": "a calculated one from the Alexandria database"}, "values": {"sites": {"La": {"Vzz_1e21_V_per_m2": -0.96, "asymmetry": 0.0, "isotope": "139La", "quadrupole_coupling_size_MHz": 4.78, "highest_NQR_line_MHz": 1.02}, "Fe": {"Vzz_1e21_V_per_m2": 0.38, "asymmetry": 0.0}, "Al": {"Vzz_1e21_V_per_m2": -4.93, "asymmetry": 0.0, "Vzz_axis": "along ⟨100⟩ (towards a neighbouring Fe)", "isotope": "27Al", "quadrupole_coupling_size_MHz": 17.5, "highest_NQR_line_MHz": 5.24}}}, "ground_state": {"method": "r²SCAN", "program": "dft", "energy_above_hull_meV_per_atom": 89, "magnetic_order": "antiferromagnetic"}, "notes_on_the_results": {"notes": ["Among the atoms of Al, Vzz lies along 3 different directions.", "By Löwdin's projections, Al's p orbital along the axis of Vzz holds 0.81 electrons, and the two across it 0.64 each on average. These counts move charge from anions to cations, so they compare only between sites with like neighbours, and to about 0.03 electron. In our tests an imbalance of under 0.2 electron followed the gradient poorly.", "At La and Fe, a coarser mesh of k-points may change the gradient by up to a quarter, or by 0.04 × 10²¹ V/m² where it is small."]}, "run_times": {"this_property": ["r²SCAN single point with electric field gradients, 2 runs (10 atoms, spin-polarised): 18 s (968 k-points) and 39 s (1,944 k-points) on 16 vCPUs (AMD EPYC).", "r²SCAN single point (10 atoms, 486 k-points, spin-polarised): 20 s on 16 vCPUs (AMD EPYC).", "Together these used 21 vCPU-minutes."]}}